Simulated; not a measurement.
{"formula": "AgHgNpCl6", "space_group": "P312", "property": "band gap", "method": {"name": "HSE06, without phonons or spin–orbit coupling", "program": "dft", "known_error": "We have no test on such magnets, and in our tests on four magnetic dioxides of actinides HSE06 missed the measured gap by 0.3 eV on average."}, "notes": ["The least direct gap is taken within one spin.", "HSE06's band edges were sought on its k-mesh, at points where the ground state's bands lie at or near their edges, and where its own levels pointed to a narrower gap. So a place that symmetry doesn't fix is usually taken from those bands, and is only rough.", "HSE06 with spin–orbit coupling isn't set up here for magnets.", "Spin–orbit coupling, which is left out, splits a partly filled f shell, and may change this gap markedly.", "Coordinates of k are in the reciprocal axes of the conventional cell.", "The remaining notes are on the crystal's structure and ground state.", "A partly filled 5f shell has several states in r²SCAN, and a calculation can end in one that is up to 0.1 eV per atom above the lowest, with another gap and another ranking of the magnetic orders.", "The ground state's moments on neptunium are the spins alone, without the orbital moments that spin–orbit coupling brings. The real moments on neptunium, and their order, may be quite different, or they may vanish.", "r²SCAN puts the filled 5f levels of neptunium too high and the empty ones too low, so the real gap may be much wider than r²SCAN's, as it was by 1.5 to 2 eV in our tests of three dioxides.", "The ground state's two gaps alone don't show whether spin–orbit coupling has inverted the bands.", "r²SCAN+rVV10 can choose the wrong magnetic order, or give one to a crystal that really has none."], "caution": "The crystal's structure or ground state is in some doubt; see the notes after the results.", "structure": {"cell": {"a": 6.633, "c": 6.222}, "sites": [["Ag", "1a", 0, 0, 0], ["Hg", "1d", "1/3", "2/3", 0.5], ["Np", "1e", "2/3", "1/3", 0], ["Cl", "6l", 0.3311, 0.0006, 0.7421]], "relaxed_in": "r²SCAN+rVV10", "starting_structure": "a calculated one from the Alexandria database"}, "values": {"band_gap_eV": 1.51, "gap_type": "between opposite spins", "valence_top_at": "near k = (0.34, 0.31, 0.2)", "conduction_bottom_at": "Γ", "least_direct_gap_eV": 1.63, "least_direct_gap_at": "Γ", "band_gap_with_spin_orbit_eV": null}, "ground_state": {"method": "r²SCAN+rVV10", "program": "dft", "energy_above_hull_meV_per_atom": 84, "band_gap_eV": 0.41, "band_gap_with_spin_orbit_eV": 0.23, "magnetic_order": "ferromagnetic", "kind_of_order_is_decided_in_this_method": false}, "notes_on_the_results": {"notes": ["The valence top is in the majority spin, and the conduction bottom in the other.", "The remaining notes are on the crystal's structure and ground state.", "The crystal's relaxation moved far from the starting structure.", "The crystal's strongest bonds, judged by their lengths, formed layers before its relaxation, and now form a three-dimensional network.", "The magnetic order is undecided, since the states that were compared may fill their orbitals differently.", "A run with spin–orbit coupling can settle in several states, so it was started both afresh and from the saved density of a run without the coupling. The start from the density gives the values with the coupling, since it ended 347 meV per Np atom below the fresh start, which had no gap, or one under 0.05 eV. These starts can't rule out a still lower state. Each run that read the density was on the DFT code, and its time includes a repeat of the run that saved it."]}, "run_times": {"this_property": ["HSE06 single point with band energies, 2 runs (9 atoms, 4×4×4 k-mesh, bands at 3 k-points, spin-polarised): 4.5 to 4.6 min each on 16 vCPUs (Intel Xeon).", "PBEsol+U single point, 3 runs (9 atoms, 12 k-points, spin-polarised): 13 to 64 s each on 4 vCPUs (Intel Xeon), summing to 2.0 min.", "PBEsol+U search for the lowest filling of the orbitals (9 atoms, 12 k-points, spin-polarised, light settings): 52 s on 4 vCPUs (Intel Xeon).", "Together these used 2.6 vCPU-hours."]}}